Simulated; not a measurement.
{"formula": "Mg4GeSi", "space_group": "P4/mmm", "property": "elastic stiffness", "method": {"name": "r²SCAN, from the stresses under strains of about 1% with the atoms relaxed, at 0 K", "program": "dft", "known_error": "In our tests of r²SCAN on semiconductors and insulators without moments, the bulk modulus was typically 6% from the measured one (167 crystals), and the shear modulus 4%, mostly too high (57)."}, "notes": ["The constants are the independent ones, in Voigt's notation, with x along a and y in the plane of a and b.", "The first three moduli are a polycrystal's, as Hill's means of Reuss's and Voigt's bounds, and they give the sound speeds and the Debye temperature. The hydrostatic bulk modulus is a single crystal's, in the limit of zero pressure. The minimum conductivity is Cahill's estimate of what vibrations alone would carry in the same solid fully disordered, at high temperature, and isn't the crystal's.", "An elastically stable crystal can still have unstable vibrations."], "caution": "The crystal's structure or ground state is in some doubt; see the notes after the results.", "structure": {"cell": {"a": 4.491, "c": 6.352}, "sites": [["Mg", "4i", 0, 0.5, 0.2507], ["Ge", "1a", 0, 0, 0], ["Si", "1d", 0.5, 0.5, 0.5]], "relaxed_in": "r²SCAN", "starting_structure": "a calculated one from the Open Quantum Materials Database"}, "values": {"bulk_modulus_GPa": 57.0, "shear_modulus_GPa": 50.4, "young_modulus_GPa": 117, "poisson_ratio": 0.16, "elastically_stable": true, "elastic_constants_GPa": {"C11": 124, "C12": 25.0, "C13": 22.4, "C33": 126, "C44": 49.4, "C66": 51.9}, "density_g_per_cm3": 2.57, "hydrostatic_bulk_modulus_GPa": 57.0, "bulk_modulus_bounds_GPa": [57.0, 57.0], "shear_modulus_bounds_GPa": [50.4, 50.4], "universal_anisotropy_index": 0.0, "bulk_over_shear_modulus": 1.13, "young_moduli_along_x_y_z_GPa": [116, 116, 120], "linear_compressibilities_along_x_y_z_per_TPa": [5.84, 5.84, 5.85], "longitudinal_sound_speed_km_per_s": 6.96, "transverse_sound_speed_km_per_s": 4.43, "mean_sound_speed_km_per_s": 4.87, "debye_temperature_K": 523, "minimum_lattice_thermal_conductivity_W_per_m_K": 1.1}, "ground_state": {"method": "r²SCAN", "program": "dft", "energy_above_hull_meV_per_atom": 0, "magnetic_order": "none"}, "notes_on_the_results": {"notes": ["The remaining notes are on the crystal's structure and ground state.", "In r²SCAN, a gap as narrow as this crystal's is often half the real one, or less."]}, "run_times": {"this_property": ["r²SCAN relaxation in a fixed cell for the elastic constants, 4 runs (6 atoms, 2,475 k-points): from 18 s (1 step) to 56 s (3 steps) on 16 vCPUs (AMD EPYC), summing to 2.5 min."]}}